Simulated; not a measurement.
{"formula": "BaCu3O4", "space_group": "Cmmm", "property": "core-level shift in X-ray photoemission", "of": {"line": "Ba 3d", "reference": "barium, in space group 229"}, "method": {"name": "r²SCAN without spin–orbit coupling, with a core electron taken out of one atom in a supercell of 64 atoms, and the valence electrons relaxed (ΔSCF). Our own script subtracts the reference crystal's result", "program": "VASP 6.6.1, with our DFT code and pydefect 0.10.1 for a charged supercell's images", "known_error": "Our only tests on magnets were ten lines of Fe, Co, Ni, NiO, Co₃Sn₂S₂, CuBi₂O₄ and VN (to which r²SCAN gives moments), of which divalent Cu's lay 1.5 eV below the measured one, and the others from 0.7 below to 0.4 above, while in ionic oxides without moments most lines were about 1 eV too high."}, "notes": ["The spins were started in the crystal's antiferromagnetic order. The reference, barium, is calculated with no moments allowed, so any shift includes what the moments themselves do.", "The hole leaves the supercell charged. The screening part includes a correction of +0.34 eV for its periodic images, with the electrons' permittivity of 3.3 to 8.5 that our DFT code gives in PBEsol+U.", "Counted from the valence band's top, as the known error's measurements of such crystals are too, a shift tells as much of that top as of the atom's charge. Counted from the Fermi level, as most spectra are, the line would lie higher by up to that top's real distance from the conduction band. The top is r²SCAN's, whose error differs between kinds of state, so a small shift between two crystals with unlike tops may be the functional's.", "A positive shift is a higher binding energy than the reference's. The initial-state part is from the level's depth in the ground state, and the screening part is positive where the hole is screened less well than in the reference. Satellites, vibrations and surfaces are left out.", "The level's depth is from the crystal's own cell, and the screening part from two runs of the supercell with the same settings, with the hole and without. There the hole's atom is a species of its own, and the others may have softer PAW files.", "The reference was calculated at its measured structure.", "The remaining notes are on the crystal's structure and ground state.", "r²SCAN can choose the wrong magnetic order, or give one to a crystal that really has none."], "caution": "The crystal's structure or ground state is in some doubt; see the notes after the results.", "values": {"binding_energy_from_the_valence_band_top_eV": 779.26, "binding_energy_shift_eV": -1.24, "initial_state_part_eV": -2.88, "screening_part_eV": 1.64, "counted_from": "the valence band's top", "reference_counted_from": "the Fermi level"}, "structure": {"cell": {"a": 5.508, "b": 10.973, "c": 3.955}, "sites": [["Ba", "2a", 0, 0, 0], ["Cu", "2c", 0.5, 0, 0.5], ["Cu", "4j", 0, 0.2472, 0.5], ["O", "8q", 0.2425, 0.3721, 0.5]], "relaxed_in": "r²SCAN", "starting_structure": "a calculated one from the Materials Project"}, "ground_state": {"method": "r²SCAN", "program": "our DFT code", "energy_above_hull_meV_per_atom": 11, "magnetic_order": "antiferromagnetic"}, "notes_on_the_results": {"notes": ["The remaining notes are on the crystal's structure and ground state.", "Learned potentials relaxed some other structures of this formula and put them higher, and DFT didn't calculate them, so one may still be lower.", "Without a U, the gap in r²SCAN of a compound with moments on an open d shell can be several times too narrow."]}, "run_times": {"this_property": ["Our DFT code, PBEsol+U DFPT permittivity and Born charges with their ground state (16 atoms, 160 k-points, 640-point k-mesh for the field's response in a reduced basis, spin-polarised): 5.7 min on 16 vCPUs (AMD EPYC).", "pydefect, image-charge correction: 1 s on 4 vCPUs (Intel Xeon).", "Its runs, timed or not, include those on its reference."]}}